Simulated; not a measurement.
{"subject": "A step of wet etching: the Si–H bond of Si(GeH₃)(OH)₂–H, attacked in water by HO₂⁻, as an oxidant, with 3 further water molecules", "context": "The cluster is a free molecule that stands for one site of SiGe, with no lattice to hold it. The etchant is met in the SC-1 clean. Clusters and etchants are crossed systematically, so this needn't be a workable etch, and one step's rate isn't a film's etch rate.", "cluster_smiles": "O[Si:1](O)([GeH3])[H:2]", "etchant_smiles": "[O-:3][OH:4]", "numbered_atoms": "1 is the centre, 2 leaves it, and 3 or an atom like it attacks, and parts from 4. Protons on N, O, S and halogens are free to move, so the names are of the starting forms.", "total_charge": -1, "method": {"search": "A learned potential (OrbMol-v2), with a correction for the solvent that we fitted to DFT, searched at random for the complexes, intermediates and saddles, with protons passing directly or by way of the other molecules. It kept only paths on which the named etchant breaks the named bond, though a water may bind the centre too, and which leave the cluster's other bonds whole. So an attack by another of the molecules, on another bond or on a capping group may be faster. Most of that search ran on a quicker network that we taught to copy the potential, which then refined the lowest. All structures are closed shells, so no path by way of radicals, or of the solid's own electrons and holes, was searched.", "structures_and_vibrations": "B3LYP-D4 in PySCF, in a C-PCM continuum of water with SMD's radii (but at least 2 Å for metals), then converged the lowest candidates, followed each saddle downhill to both its ends by relaxations in short steps, and gave the vibrations, by differences of its forces. Its basis is def2-SVP on H to F, and def2-TZVP on heavier atoms without the main groups' f functions, with diffuse functions on N, chalcogens and halogens. Every structure, vibration and energy here is from DFT or beyond. ", "energies": "Final energies are single points by PySCF, in the def2-TZVPD basis with density fitting, in SMD's continuum of water at 25 °C, with SMD18's radii for Br and I and at least 2 Å for each metal. Elements past Kr have def2's scalar-relativistic core potentials, and there is no other relativity, no spin–orbit coupling and no counterpoise correction. The second continuum is C-PCM, with 1.2 times the van der Waals radii (1.32 Å for H, and at least 2.4 Å for metals) and no surface tensions. The values in a vacuum are on the same structures. There most ions with two or more negative charges don't bind their last electrons, which only the basis holds in. CCSD(T) is a composite estimate of its basis limit in a vacuum, with ωB97M-V's solvation energy added: Hartree–Fock in quadruple zeta, MP2's correlation extrapolated from triple and quadruple zeta (both by PySCF), and Psi4's DLPNO-CCSD(T) less its local MP2 in triple zeta, with its normal cut-offs, but for a tight one on pairs and looser ones on triples. The bases are jun-cc-pV(n+d)Z for H, B to F and Al to Cl, cc-pwCVnZ for the d block, and aug-cc-pwCVnZ less its highest diffuse shell for the heavier p block, with core potentials from Cu on. The d block's outer cores and the heavier p block's d shells are correlated, and other cores are frozen. On 14 small reactions of ours, the local approximation was 0.014 eV (0.6% of their mean size) from canonical CCSD(T) on average, and at most 0.04 eV (3%), and bound every complex a little too weakly.", "charges_and_bond_orders": "Charges, Wiberg's bond orders (both in intrinsic atomic orbitals) and frontier levels are ωB97M-V's in SMD. Atoms are numbered by their lines in that point's own structure, and angles are in degrees.", "free_energies": "A free energy adds to each method's energy the zero-point and thermal terms of a rigid rotor and harmonic oscillator, with Grimme's free-rotor entropy for soft modes, at 1 mol/L. Each state is the lowest arrangement that was found for it, with no symmetry number or entropy of conformers, so values are for one bond. Changes of conformer and of hydrogen bonds, the moves of protons away from an intermediate's centre or within the reactants' and products' complexes, and a metal's uptake of water are all taken to be fast.", "barriers_and_rates": "The barrier is the largest rise in free energy along the path, from the separate reactants, their complex, or any intermediate that is reached before that rise's top. B3LYP-D4, with estimated thermal terms, judges which minima off the path are so reached. But where such a minimum seemed deep enough to raise the barrier, and its way in lay within about 30 kJ/mol of that top, ωB97M-V at 25 °C settles it for all methods. Every method's barrier is along the path that is lowest by ωB97M-V, which needn't be its own lowest. Rates are Eyring's, with no tunnelling or recrossing. The continuum is that of pure water at 25 °C at every temperature, which is a rough stand-in for a hot or concentrated bath, and its own entropy is counted in the energy. Bringing molecules together costs a gas's entropy here, so a barrier from the separate reactants probably grows too fast with temperature, by roughly 15 kJ/mol in 100 K, and these rates give no reliable activation energy."}, "known_errors": "These calculations missed their check against measurements, in every method. On 31 measured rates of molecules in water, ωB97M-V's barriers are 13 kJ/mol (17%) off on average, which is over a hundredfold in rate. It orders 49 of 53 clearly different pairs of molecules' rates rightly, but its differences are about as far off as the measured ones are large. Against 19 etch rates of Si, Ge and their compounds, each taken as one site's barrier, it's 27 kJ/mol (30%) off, and orders only 16 of 21 clear pairs rightly, so it doesn't predict selectivities. Its 22 activation energies are 30 kJ/mol (51%) too low on average. No molecule tested an oxidation, fluoride's attack on Si, or any bond of Si or Ge but Si–O, and nothing tested HfO₂, ZrO₂, a low-k film or any III–V compound but AlN. For Si–Si and Si–H bonds, ωB97M-V's barriers are 4 kJ/mol (5%) off on average against five etch rates of silicon, in baths with no oxidant. In our oxidations by peroxides, ωB97M-V is on average 14 kJ/mol (about 12% of the barrier) above CCSD(T) at 100 highest saddles whose O–O is over 1.7 Å, by up to 49, but on average level with it at 292 shorter ones. So a barrier with a long O–O is probably too high, and its choice between two mechanisms with unlike O–O lengths is unreliable. The products' complex is the lowest oxidised form that was found, which may lie further steps beyond the last saddle. In our own tests, three new searches in place of the one, with an earlier and less thorough way of following them up, moved 102 barriers by 4 kJ/mol (6%) on average, 13 of them by over 10, and by at most 26. Converging and vibrating the structures again in a triple-zeta basis on every atom moved 21 smaller cases' barriers by 1.2 kJ/mol (1.4%) on average, and by at most 4. The forces leave out the grid's response. Adding it, on a finer grid, moved 34 structures' free energies by 0.3 kJ/mol on average (0.4% of a typical barrier), and by at most 3.", "separate_reactants": {"about": "The zero of every level is the cluster alone at 1 mol/L, and the etchant together with its waters at 1 mol/L, each in the continuum. The etchant's waters are arranged as in a further search, for forms with fewer hydrogen bonds, whose softer vibrations lower the free energy. ", "cluster": {"centre": "Si2", "centre's_charge": 1.28, "centre's_neighbours": [{"atoms": "Si2–H6", "group": "H, which leaves", "length_ang": 1.477, "bond_order": 0.89, "charge": -0.18}, {"atoms": "Si2–O1", "group": "OH", "length_ang": 1.658, "bond_order": 0.75, "charge": -0.91, "hydrogen_bonds_accepted": 0, "angle_from_the_leaving_atom": 104}, {"atoms": "Si2–O3", "group": "OH", "length_ang": 1.658, "bond_order": 0.75, "charge": -0.91, "hydrogen_bonds_accepted": 0, "angle_from_the_leaving_atom": 104}, {"atoms": "Si2–Ge4", "group": "GeH₃", "length_ang": 2.392, "bond_order": 0.92, "charge": 0.14, "angle_from_the_leaving_atom": 115}], "highest_filled_eV": -9.667, "lowest_empty_eV": 0.887}, "etchant_with_its_waters": {"molecules": "HO₂⁻ + 3 H₂O", "highest_filled_eV": -8.871, "imaginary_modes_counted_as_real_per_cm": ["54i"]}}, "mechanism": "oxidation in several steps", "lowest_path_found": [{"point": "the reactants' complex", "molecules": "GeSiH₅O₂⁻ + H₂O₂ + 3 H₂O", "free_energy_at_25_C_kJ_per_mol": {"ωB97M-V": 0.7, "PBE0-D3(BJ)": -4.1, "r²SCAN-D4": -7.4, "LC-ωPBE-D3(BJ)": 4.2, "ωB97M-V in C-PCM": -8.3}, "energy_without_thermal_terms_by_ωB97M-V_kJ_per_mol": -74.8, "centre": "Si2", "centre's_charge": 1.27, "centre's_neighbours": [{"atoms": "Si2–H5", "group": "H, which leaves", "length_ang": 1.492, "bond_order": 0.85, "charge": -0.21}, {"atoms": "Si2–O1", "group": "OH", "length_ang": 1.671, "bond_order": 0.72, "charge": -0.94, "hydrogen_bonds_accepted": 0, "angle_from_the_leaving_atom": 104}, {"atoms": "Si2–O3", "group": "O", "length_ang": 1.609, "bond_order": 0.91, "charge": -1.03, "hydrogen_bonds_accepted": 3, "angle_from_the_leaving_atom": 113}, {"atoms": "Si2–Ge4", "group": "GeH₃", "length_ang": 2.406, "bond_order": 0.87, "charge": 0.09, "angle_from_the_leaving_atom": 109}]}, {"point": "saddle 1", "what": "Between the two ends of its descents, Si2–O7 forms.", "unstable_mode_per_cm": "106i", "that_mode_mostly_changes": ["Si2–O7"], "free_energy_at_25_C_kJ_per_mol": {"ωB97M-V": 30.6, "PBE0-D3(BJ)": 34.5, "r²SCAN-D4": 25.1, "LC-ωPBE-D3(BJ)": 40.7, "ωB97M-V in C-PCM": 23.5}, "energy_without_thermal_terms_by_ωB97M-V_kJ_per_mol": -53.4, "centre": "Si2", "centre's_charge": 1.26, "centre's_neighbours": [{"atoms": "Si2–H5", "group": "H, which leaves", "length_ang": 1.501, "bond_order": 0.82, "charge": -0.25}, {"atoms": "Si2–O1", "group": "OH", "length_ang": 1.659, "bond_order": 0.75, "charge": -0.92, "hydrogen_bonds_accepted": 0, "angle_from_the_leaving_atom": 97}, {"atoms": "Si2–O3", "group": "OH", "length_ang": 1.67, "bond_order": 0.74, "charge": -0.92, "hydrogen_bonds_accepted": 0, "angle_from_the_leaving_atom": 97}, {"atoms": "Si2–Ge4", "group": "GeH₃", "length_ang": 2.395, "bond_order": 0.88, "charge": 0.12, "angle_from_the_leaving_atom": 104}, {"atoms": "Si2–O7", "group": "O(O)", "length_ang": 2.351, "bond_order": 0.18, "charge": -0.53, "hydrogen_bonds_accepted": 2, "angle_from_the_leaving_atom": 177}]}, {"point": "intermediate 1", "what": "an adduct", "molecules": "GeSiH₇O₄⁻ + 3 H₂O", "free_energy_at_25_C_kJ_per_mol": {"ωB97M-V": 9.4, "PBE0-D3(BJ)": 14.0, "r²SCAN-D4": 4.8, "LC-ωPBE-D3(BJ)": 21.8, "ωB97M-V in C-PCM": 2.1}, "energy_without_thermal_terms_by_ωB97M-V_kJ_per_mol": -74.3, "centre": "Si2", "centre's_charge": 1.3, "centre's_neighbours": [{"atoms": "Si2–H5", "group": "H, which leaves", "length_ang": 1.489, "bond_order": 0.83, "charge": -0.24}, {"atoms": "Si2–O1", "group": "OH", "length_ang": 1.71, "bond_order": 0.65, "charge": -0.89, "hydrogen_bonds_accepted": 1, "angle_from_the_leaving_atom": 116}, {"atoms": "Si2–O3", "group": "OH", "length_ang": 1.769, "bond_order": 0.57, "charge": -0.96, "hydrogen_bonds_accepted": 0, "angle_from_the_leaving_atom": 90}, {"atoms": "Si2–Ge4", "group": "GeH₃", "length_ang": 2.431, "bond_order": 0.82, "charge": 0.07, "angle_from_the_leaving_atom": 125}, {"atoms": "Si2–O6", "group": "O(O)", "length_ang": 1.829, "bond_order": 0.49, "charge": -0.55, "hydrogen_bonds_accepted": 1, "angle_from_the_leaving_atom": 90}]}, {"point": "saddle 2", "what": "Between the two ends of its descents, H5–O6 forms, Si2–H5 breaks and O6–O7 breaks.", "unstable_mode_per_cm": "559i", "that_mode_mostly_changes": ["H5–O6", "O6–O7"], "free_energy_at_25_C_kJ_per_mol": {"ωB97M-V": 62.3, "PBE0-D3(BJ)": 47.8, "r²SCAN-D4": 14.3, "LC-ωPBE-D3(BJ)": 89.2, "ωB97M-V in C-PCM": 50.7}, "energy_without_thermal_terms_by_ωB97M-V_kJ_per_mol": -7.0, "centre": "Si2", "centre's_charge": 1.4, "centre's_neighbours": [{"atoms": "Si2–H5", "group": "H, which leaves", "length_ang": 1.562, "bond_order": 0.58, "charge": -0.17}, {"atoms": "Si2–O1", "group": "OH", "length_ang": 1.668, "bond_order": 0.72, "charge": -0.94, "hydrogen_bonds_accepted": 0, "angle_from_the_leaving_atom": 124}, {"atoms": "Si2–O3", "group": "OH", "length_ang": 1.677, "bond_order": 0.69, "charge": -0.91, "hydrogen_bonds_accepted": 1, "angle_from_the_leaving_atom": 122}, {"atoms": "Si2–Ge4", "group": "GeH₃", "length_ang": 2.461, "bond_order": 0.76, "charge": 0.05, "angle_from_the_leaving_atom": 89}, {"atoms": "Si2–O6", "group": "O(O)", "length_ang": 1.756, "bond_order": 0.57, "charge": -0.59, "hydrogen_bonds_accepted": 0, "angle_from_the_leaving_atom": 64}], "other_changing_bonds": [{"atoms": "H5–O6", "length_ang": 1.754, "bond_order": 0.18}, {"atoms": "O6–O7", "length_ang": 1.7, "bond_order": 0.73}]}, {"point": "the products' complex", "molecules": "GeSiH₅O₃⁻ + 4 H₂O", "free_energy_at_25_C_kJ_per_mol": {"ωB97M-V": -445.9, "PBE0-D3(BJ)": -444.9, "r²SCAN-D4": -450.6, "LC-ωPBE-D3(BJ)": -441.8, "ωB97M-V in C-PCM": -455.1}, "energy_without_thermal_terms_by_ωB97M-V_kJ_per_mol": -524.5, "centre": "Si2", "centre's_charge": 1.58, "centre's_neighbours": [{"atoms": "Si2–H5", "group": "H(O), which leaves", "length_ang": 2.26, "bond_order": 0, "charge": 0.38}, {"atoms": "Si2–O1", "group": "O", "length_ang": 1.595, "bond_order": 0.94, "charge": -1.08, "hydrogen_bonds_accepted": 2}, {"atoms": "Si2–O3", "group": "OH", "length_ang": 1.66, "bond_order": 0.72, "charge": -0.95, "hydrogen_bonds_accepted": 0}, {"atoms": "Si2–Ge4", "group": "GeH₃", "length_ang": 2.401, "bond_order": 0.81, "charge": 0.04}, {"atoms": "Si2–O6", "group": "OH", "length_ang": 1.66, "bond_order": 0.72, "charge": -0.95, "hydrogen_bonds_accepted": 0}]}], "barrier": {"at_25_C_kJ_per_mol": {"ωB97M-V": 62.3, "PBE0-D3(BJ)": 51.9, "r²SCAN-D4": 32.5, "LC-ωPBE-D3(BJ)": 89.2, "ωB97M-V in C-PCM": 59.0}, "range_over_the_methods_kJ_per_mol": 56.7, "that_range_as_percent_of_ωB97M-V's_barrier": 91, "by_ωB97M-V_it_runs": "from the separate reactants to saddle 2", "its_parts_by_ωB97M-V_kJ_per_mol": {"energy_in_a_vacuum": -83.4, "the_continuum": 76.4, "zero_point_energy": 9.8, "thermal_enthalpy": -5.0, "minus_T_times_entropy": 64.5}, "the_same_rise_by_the_structures'_B3LYP-D4_kJ_per_mol": 53.0}, "rates": [{"celsius": 25, "barrier_by_ωB97M-V_kJ_per_mol": 62.3, "log10_of_the_rate_per_second_with_1_mol_per_L_of_etchant": {"ωB97M-V": 1.9, "PBE0-D3(BJ)": 3.7, "r²SCAN-D4": 7.1, "LC-ωPBE-D3(BJ)": -2.8, "ωB97M-V in C-PCM": 2.5}, "log10_of_the_dilute_rate_constant_from_the_separate_reactants_by_ωB97M-V_L_per_mol_s": 1.9}, {"celsius": 80, "barrier_by_ωB97M-V_kJ_per_mol": 73.6, "log10_of_the_rate_per_second_with_1_mol_per_L_of_etchant": {"ωB97M-V": 2.0, "PBE0-D3(BJ)": 4.1, "r²SCAN-D4": 7.3, "LC-ωPBE-D3(BJ)": -2.0, "ωB97M-V in C-PCM": 3.7}}], "net_reaction": {"about": "That bond's reaction with the neutral reagent, between separate molecules in the continuum with no explicit water, each at 1 mol/L but for water, which is pure. The path's own products may differ from these, as by taking up water. Against eight measured equilibria, ωB97M-V's net reactions are 28 kJ/mol (109%) too favourable for the four in which HF replaces a borate's OH, and 6 (47%) off on average for the rest.", "smiles": "OO + O[SiH](O)[GeH3] >> O + O[Si](O)(O)[GeH3]", "free_energy_at_25_C_kJ_per_mol": {"ωB97M-V": -447.9, "PBE0-D3(BJ)": -441.3, "r²SCAN-D4": -445.9, "LC-ωPBE-D3(BJ)": -447.9, "CCSD(T)": -459.3, "ωB97M-V in C-PCM": -445.7}, "energy_without_thermal_terms_by_ωB97M-V_kJ_per_mol": -464.3}, "starts_in_the_search": 8521, "series": ["Si–H, with OH or GeH₃ on the centre, in which what changes is the number of GeH₃ groups on the centre", "Si(GeH₃)–H, with H or OH on the centre, in which what changes is the number of OH groups on the centre", "Si(GeH₃)(OH)₂–H with each etchant"], "structures_ang": {"the separate cluster": ["O -0.442 -1.701 1.087", "Si 0.398 -0.875 -0.080", "O 1.960 -0.558 0.377", "Ge -0.744 1.148 -0.652", "H -0.823 -1.207 1.831", "H 0.532 -1.844 -1.187", "H 2.138 0.203 0.952", "H -0.826 2.081 0.575", "H -0.011 1.902 -1.780", "H -2.182 0.850 -1.123"], "the reactants' complex": ["O -0.050 -2.425 -0.543", "Si -1.096 -1.122 -0.578", "O -0.906 -0.177 0.711", "Ge -0.685 0.115 -2.600", "H -2.449 -1.746 -0.663", "O 1.219 -0.842 2.079", "O 2.025 -1.348 0.992", "O -2.836 0.228 2.490", "O 0.304 2.136 0.306", "O 2.714 0.971 -0.142", "H 0.807 -2.201 -0.115", "H 2.361 -0.508 0.559", "H -1.473 1.448 -2.659", "H -1.075 -0.671 -3.878", "H 0.809 0.490 -2.764", "H 0.357 -0.583 1.606", "H -2.114 0.049 1.821", "H -2.860 -0.565 3.045", "H -0.212 1.285 0.451", "H -0.088 2.540 -0.482", "H 3.379 1.452 0.373", "H 1.866 1.474 -0.009"], "saddle 1": ["O 1.294 0.697 -1.392", "Si -0.110 1.516 -1.060", "O -0.156 2.672 0.145", "Ge -2.139 0.292 -1.413", "H -0.052 2.464 -2.222", "O -0.928 0.686 1.879", "O -0.107 0.109 0.824", "O 2.273 -0.076 1.943", "O -0.354 -2.477 0.449", "O 2.249 -1.735 -0.329", "H 1.529 -0.149 -0.948", "H -0.399 2.293 1.013", "H -3.082 0.933 -2.467", "H -1.864 -1.149 -1.909", "H -2.991 0.142 -0.125", "H -1.837 0.474 1.597", "H 1.360 0.069 1.542", "H 2.757 0.745 1.769", "H -0.360 -1.487 0.634", "H -0.943 -2.583 -0.313", "H 1.388 -2.166 -0.125", "H 2.472 -1.270 0.507"], "intermediate 1": ["O -1.267 0.623 0.751", "Si -1.354 -0.920 0.019", "O -2.501 -1.587 1.188", "Ge 0.309 -2.588 0.619", "H -2.376 -1.074 -1.054", "O -0.113 -0.425 -1.231", "O -0.619 0.550 -2.201", "O 0.259 3.023 -1.350", "O 1.082 1.993 1.064", "O 2.440 0.311 -0.697", "H -1.885 0.716 1.490", "H -2.157 -1.715 2.085", "H 0.396 -2.744 2.165", "H -0.124 -3.994 0.115", "H 1.777 -2.430 0.141", "H -0.311 1.422 -1.839", "H 0.568 2.801 -0.436", "H -0.486 3.629 -1.224", "H 1.715 1.415 0.582", "H 0.243 1.469 1.051", "H 2.880 -0.466 -0.320", "H 1.526 -0.010 -0.919"], "saddle 2": ["O -0.495 -1.453 -0.526", "Si -0.891 0.099 -0.064", "O 0.320 1.221 -0.361", "Ge -2.137 0.598 -2.127", "H -2.171 0.465 0.753", "O -0.770 -0.034 1.683", "O 0.691 -0.540 2.390", "O 1.551 1.254 -2.822", "O 2.067 1.651 1.721", "O 0.690 -3.037 1.430", "H -0.119 -2.061 0.152", "H 0.960 1.425 0.365", "H -3.433 -0.258 -2.271", "H -2.655 2.067 -2.197", "H -1.394 0.391 -3.485", "H 0.390 -0.491 3.313", "H 1.119 1.247 -1.935", "H 0.842 0.983 -3.425", "H 1.675 0.815 2.089", "H 2.973 1.419 1.469", "H 0.734 -2.177 1.927", "H 0.054 -3.582 1.920"], "the products' complex": ["O -0.001 0.629 -0.739", "Si -0.660 -0.652 -0.053", "O -0.653 -2.018 -0.996", "Ge 0.505 -1.144 1.988", "H -2.516 0.333 0.779", "O -2.275 -0.494 0.294", "O 1.854 -2.435 -2.058", "O 2.284 0.253 -1.947", "O -0.686 2.986 0.141", "O -2.761 1.914 1.542", "H -1.002 3.496 -0.619", "H 0.227 -2.247 -1.385", "H 2.012 -1.436 1.760", "H 0.462 0.034 2.997", "H -0.042 -2.373 2.762", "H 2.446 -2.858 -1.418", "H 2.224 0.665 -2.821", "H 1.397 0.446 -1.496", "H -0.399 2.089 -0.238", "H 2.115 -1.476 -2.056", "H -2.023 2.400 1.088", "H -2.507 1.886 2.476"]}, "run_times": ["search by a learned potential (OrbMol-v2) plus a model of solvation, 3 runs (11 to 22 atoms): 26 to 1,197 s each on 16 vCPUs (AMD EPYC).", "convergence of saddles, with the descents to their ends, by B3LYP-D4 in C-PCM water, in PySCF, 2 runs (22 atoms): 439 to 483 s each on 8 vCPUs (AMD EPYC, Intel Xeon).", "relaxation of the lowest candidates by B3LYP-D4 in C-PCM water, in PySCF, 3 runs (22 atoms): 202 to 354 s each on 8 vCPUs (Intel Xeon).", "vibrations by B3LYP-D4 in C-PCM water, in PySCF, 5 runs (22 atoms): 375 to 527 s each on 16 vCPUs (AMD EPYC, Intel Xeon).", "search by a learned potential (OrbMol-v2) plus a model of solvation, 3 runs (3 to 10 atoms): 10 to 215 s each on 4 vCPUs (AMD EPYC).", "relaxation of the lowest candidates by B3LYP-D4 in C-PCM water, in PySCF, 5 runs (3 to 12 atoms): 17 to 139 s each on 4 vCPUs (AMD EPYC).", "vibrations by B3LYP-D4 in C-PCM water, in PySCF, 5 runs (3 to 12 atoms): 7 to 237 s each on 4 vCPUs (AMD EPYC, Intel Xeon).", "def2-TZVPD single points in PySCF, in four functionals in SMD water, and in ωB97M-V also in C-PCM and a vacuum, 10 runs (3 to 22 atoms): 18 to 596 s each on 4 vCPUs (AMD EPYC, Intel Xeon)."]}